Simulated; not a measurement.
{"series": "desorption of a radical, as the reaction changes (crystal: 4H-SiC; face: (0001) with bilayer steps; cover of the other sites: H; other atom's group: H; at a surface C atom at a step's edge)", "what_changes": "the reaction", "about": "These values are gathered from the members' own records, and the series may have further members that aren't given here. A pair of members is compared in the methods that have both. The methods disagree on it if two put it in opposite orders, each by more than any stated margin, and it's otherwise too close to tell if one is within that margin. Signs are counted likewise. A percentage is null where the mean size is within the margin. Agreement between methods doesn't show that they're right.", "quantities": [{"quantity": "the desorption energy, in eV", "methods_and_checks": ["Plane-wave PAW DFT on slabs in the DFT code, with no zero-point terms. A learned potential proposed the structures, r²SCAN+rVV10 converged them, and any other method is a single point on those. Too few measurements were found to check this sort of step. Against the measured barrier to methyl's desorption from GaAs(001), whose face and coverage needn't be ours, r²SCAN+rVV10 was 0.37 eV too low (19% of its size). On the same structures the error was 0.26 eV (13%) in HSE06-D3(BJ), 0.36 eV (18%) in rev-vdW-DF2, 0.74 eV (38%) in RPBE. RPBE has no dispersion term, so can put a state that dispersion binds, as it does a large adsorbed molecule, far too high. The methods' agreement is therefore also counted without it."], "members": [{"member": "CH₃* → CH₃(g)", "r²SCAN+rVV10": 3.2, "HSE06-D3(BJ)": 3.53, "rev-vdW-DF2": 3.46, "RPBE": 2.79, "ωB97M-V": 3.66}, {"member": "Cl* → Cl(g)", "r²SCAN+rVV10": 3.15, "HSE06-D3(BJ)": 3.31, "rev-vdW-DF2": 3.31, "RPBE": 2.67, "ωB97M-V": 3.4}, {"member": "H* → H(g)", "r²SCAN+rVV10": 4.42, "HSE06-D3(BJ)": 4.49, "rev-vdW-DF2": 4.53, "RPBE": 4.25, "ωB97M-V": 4.68}, {"member": "NH₂* → NH₂(g)", "r²SCAN+rVV10": 3.01, "HSE06-D3(BJ)": 3.26, "rev-vdW-DF2": 3.31, "RPBE": 2.63, "ωB97M-V": 3.38}, {"member": "SiH₃* → SiH₃(g)", "r²SCAN+rVV10": 3.32, "HSE06-D3(BJ)": 3.67, "rev-vdW-DF2": 3.4, "RPBE": 2.7, "ωB97M-V": 3.79}], "agreement": {"margin": 0.03, "all methods but RPBE": {"on_each_member's_sign": {"agree": 5, "disagree": 0}, "on_each_pair's_order": {"agree": 8, "disagree": 1, "too_close_to_tell": 1}}, "all methods": {"on_each_member's_sign": {"agree": 5, "disagree": 0}, "on_each_pair's_order": {"agree": 7, "disagree": 1, "too_close_to_tell": 2}}, "HSE06-D3(BJ) against r²SCAN+rVV10": {"on_each_member's_sign": {"agree": 5, "disagree": 0}, "on_each_pair's_order": {"agree": 10, "disagree": 0}, "mean_difference": 0.232, "mean_absolute_difference_as_percent_of_the_mean_size": 6.8, "mean_absolute_difference_in_changes_between_members_as_percent_of_their_mean_size": 24.4}, "rev-vdW-DF2 against r²SCAN+rVV10": {"on_each_member's_sign": {"agree": 5, "disagree": 0}, "on_each_pair's_order": {"agree": 8, "disagree": 1, "too_close_to_tell": 1}, "mean_difference": 0.182, "mean_absolute_difference_as_percent_of_the_mean_size": 5.3, "mean_absolute_difference_in_changes_between_members_as_percent_of_their_mean_size": 19.7}, "ωB97M-V against r²SCAN+rVV10": {"on_each_member's_sign": {"agree": 5, "disagree": 0}, "on_each_pair's_order": {"agree": 9, "disagree": 0, "too_close_to_tell": 1}, "mean_difference": 0.362, "mean_absolute_difference_as_percent_of_the_mean_size": 10.6, "mean_absolute_difference_in_changes_between_members_as_percent_of_their_mean_size": 21.4}, "RPBE against r²SCAN+rVV10": {"on_each_member's_sign": {"agree": 5, "disagree": 0}, "on_each_pair's_order": {"agree": 8, "disagree": 1, "too_close_to_tell": 1}, "mean_difference": -0.412, "mean_absolute_difference_as_percent_of_the_mean_size": 12.0, "mean_absolute_difference_in_changes_between_members_as_percent_of_their_mean_size": 33.4}}}]}